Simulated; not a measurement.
{"formula": "KAlF4", "space_group": "P2_1/m", "property": "lattice thermal conductivity", "of": {"temperature_K": 300}, "method": {"name": "the phonons' Boltzmann equation with three-phonon, four-phonon and isotope scattering, and wave-like tunnelling between branches, on forces from r²SCAN", "program": "The DFT code, phono3py 4.13 and FourPhonon 1.3, with our own scripts for the force constants", "known_error": "In our test of r²SCAN near 300 K on 44 crystals that are bonded in three dimensions, it lay typically 13% above single crystals' measured values and 50% above polycrystals', and one in ten was off by a factor of 2."}, "notes": ["The conductivity is a mean over directions, for the perfect lattice as it is at 0 K, whether or not that survives to this temperature.", "The force constants were fitted to the forces in 70 randomly displaced supercells, with Born charges found by perturbation theory with r²SCAN.", "The strongest bonds set the cubic forces' share, which says little of a loosely held atom.", "The carriers' medians are weighted by the heat that each mode carries, and that of the free path needn't be the product of the other two. These medians follow whichever modes still carry the heat, so more scattering can raise them.", "The carriers' speed along a direction is only its part that way, and the figures that name no direction are of the mean.", "Branches are counted from the lowest at each wavevector.", "The phonons' mesh has 245 wavevectors, and a listed mode's share of the heat is that of all its equivalent wavevectors together. The modes nearest Γ also stand for the longer waves that the mesh misses, so their shares, and those of the lowest frequencies, depend on the mesh.", "Tunnelling between branches is in the conductivity, and is left out of the shares of the heat and of the medians.", "An element's sites are numbered in the order in which the structure lists them.", "Wavevectors q are in the reciprocal axes of the conventional cell.", "The remaining notes are on the crystal's structure and ground state.", "The gap of a halide in r²SCAN is typically 25 to 35% too narrow, by our tests."], "structure": {"cell": {"a": 6.411, "b": 7.239, "c": 7.344, "beta": 106.63}, "sites": [["K", "2e", 0.4458, 0.25, 0.3619], ["K", "2e", 0.4629, 0.25, 0.8643], ["Al", "2a", 0, 0, 0], ["Al", "2c", 0, 0, 0.5], ["F", "2e", 0.9471, 0.25, 0.9624], ["F", "2e", 0.9549, 0.25, 0.5138], ["F", "4f", 0.0052, 0.0266, 0.2513], ["F", "4f", 0.2841, 0.0333, 0.5768], ["F", "4f", 0.2822, 0.039, 0.064]], "relaxed_in": "r²SCAN", "starting_structure": "a measured one from the Crystallography Open Database"}, "values": {"conductivity_W_per_m_K": 3.5, "conductivity_by_axis_W_per_m_K": {"a": 1.7, "b": 5.0, "c": 4.1}, "principal_conductivities_W_per_m_K": [1.5, 4.1, 5.0], "isotopically_pure_conductivity_W_per_m_K": 3.5, "conductivity_in_100_nm_grains_W_per_m_K": 3.2, "conductivity_by_axis_within_one_100_nm_grain_W_per_m_K": {"a": 1.5, "b": 4.5, "c": 3.9}, "frequency_below_which_heat_is_carried_in_100_nm_grains_cm-1": {"50%": 141, "90%": 495}, "percent_of_heat_by_the_lowest_three_branches_in_100_nm_grains": 28, "lattice_thermal_diffusivity_mm2_per_s": 1.4, "isochoric_heat_capacity_MJ_per_m3_K": 2.46, "heat_carriers": {"median_free_path_nm": 3.2, "median_speed_km_per_s": 3.0, "median_lifetime_ps": 1.1, "percent_of_heat_capacity_that_carries_half_the_heat": 5.6}, "heat_carriers_along_the_best_direction": {"median_speed_km_per_s": 2.7, "median_lifetime_ps": 1.1, "percent_of_heat_capacity_that_carries_half_the_heat": 3.0}, "heat_carriers_along_the_worst_direction": {"median_speed_km_per_s": 2.2, "median_lifetime_ps": 4.2, "percent_of_heat_capacity_that_carries_half_the_heat": 0.3}, "frequency_below_which_heat_is_carried_cm-1": {"50%": 116, "90%": 483}, "percent_of_heat_by_frequency_cm-1": {"0 to 100": 47, "100 to 200": 16, "200 to 300": 8, "300 to 400": 14, "400 to 500": 7, "500 to 600": 5, "over 600": 3}, "percent_of_heat_by_branch": {"1": 16, "2": 10, "3": 8, "4": 6, "5": 3, "6": 3, "7 to 72": 54}, "modes_that_carry_the_most_heat": [{"branch": 1, "at": "q = (1/7, 1/7, 0)", "equivalent_wavevectors": 4, "frequency_cm-1": 26, "speed_km_per_s": 3.4, "lifetime_ps": 22, "percent_of_heat": 2.8}, {"branch": 1, "at": "q = (0, 1/7, 0)", "equivalent_wavevectors": 2, "frequency_cm-1": 24, "speed_km_per_s": 3.6, "lifetime_ps": 34, "percent_of_heat": 2.4}, {"branch": 2, "at": "q = (0, 0, 1/5)", "equivalent_wavevectors": 2, "frequency_cm-1": 35, "speed_km_per_s": 3.5, "lifetime_ps": 17, "percent_of_heat": 1.6}, {"branch": 3, "at": "q = (1/7, 0, 0)", "equivalent_wavevectors": 2, "frequency_cm-1": 37, "speed_km_per_s": 4.7, "lifetime_ps": 10, "percent_of_heat": 1.4}, {"branch": 1, "at": "q = (0, 0, 1/5)", "equivalent_wavevectors": 2, "frequency_cm-1": 17, "speed_km_per_s": 2.8, "lifetime_ps": 22, "percent_of_heat": 1.4}, {"branch": 1, "at": "q = (1/7, 0, −1/5)", "equivalent_wavevectors": 2, "frequency_cm-1": 26, "speed_km_per_s": 3.3, "lifetime_ps": 14, "percent_of_heat": 1.2}, {"branch": 1, "at": "q = (1/7, 1/7, −1/5)", "equivalent_wavevectors": 4, "frequency_cm-1": 33, "speed_km_per_s": 2.8, "lifetime_ps": 11, "percent_of_heat": 1.0}, {"branch": 2, "at": "q = (1/7, 1/7, 0)", "equivalent_wavevectors": 4, "frequency_cm-1": 32, "speed_km_per_s": 2.9, "lifetime_ps": 11, "percent_of_heat": 1.0}], "heat_capacity_weighted_anharmonic_linewidth_percent_of_frequency": 3.9, "cubic_forces_at_classical_thermal_displacements_percent_of_harmonic": 17, "four_phonon_percent_of_heat_carrying_phonons_scattering": 15, "tunnelling_percent_of_conductivity": 20}, "ground_state": {"method": "r²SCAN", "program": "dft", "energy_above_hull_meV_per_atom": 0, "magnetic_order": "none"}, "notes_on_the_results": {"notes": ["The direction of the lowest principal value lies along the normal to b and c.", "The conductivity would be 18% higher without four-phonon scattering, and 2% lower in the relaxation-time approximation.", "Our own correction for the longest sound waves, which phono3py's mesh samples poorly, gives 7% of the conductivity.", "The grains' walls are taken to scatter every phonon. The conductivity in grains includes 0.71 W/(m K) of tunnelling, which was calculated again with the walls' scattering added to the modes' widths. The values by axis within one grain include tunnelling.", "Tunnelling isn't calculated again for the mean values without four-phonon scattering and with one isotope of each element, but is held at 0.71 W/(m K).", "By the fitted force constants, the lowest optical mode at Γ is 44 cm⁻¹, with 59% of its kinetic energy on F (19% on F3 and 18% on F4) and 41% on K (35% on K1); and the lowest mode of the waves that double the cell, at q = (1/2, 0, 0), is 26 cm⁻¹, moving the atoms mostly along c, with 54% of its kinetic energy on F (14% on F3 and 13% on F5), 26% on K (14% on K2 and 13% on K1) and 20% on Al (10% on Al1). Under 40 cm⁻¹ the fit can be off by tens of cm⁻¹, and can hide a weak instability. A mode can be low because its atoms are heavy, so these shares needn't show which atom is held most loosely.", "A separate calculation of its harmonic spectrum, by frozen waves, found no imaginary mode at its own wavevectors."]}, "run_times": {"this_property": ["Drawing of randomly displaced supercells: 2 s on 4 vCPUs (AMD EPYC).", "r²SCAN single point, 74 runs: from 7 s (72 atoms, 4 k-points) to 28 s (120 atoms, 2×2×2 k-mesh) on 16 vCPUs (AMD EPYC), summing to 16 min.", "r²SCAN DFPT permittivity and Born charges with their ground state (24 atoms, 30 k-points, further k-points of its own for the field's response): 15 s on 16 vCPUs (AMD EPYC).", "phono3py and FourPhonon, phonon Boltzmann transport with three-phonon scattering and randomly sampled four-phonon processes, after a fit of force constants to given forces (24 atoms, 245 three-phonon q-points): 7.9 min on 16 vCPUs (AMD EPYC).", "Together these used 6.3 vCPU-hours."]}}